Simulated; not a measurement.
{"formula": "CuSeO4·5H2O", "space_group": "P-1", "property": "surface energy and band edges", "of": {"face": "(0 1 -1)", "termination": "O (out of O2H), with H at 0.33 Å, OH at 0.62 Å, OH (out of O2H) at 0.86 Å and OH at 1.21 Å beneath it as cut"}, "method": {"name": "r²SCAN+rVV10 on a slab, with HSE06 for the band edges that are marked so", "program": "dft", "known_error": "Magnets with a gap are untested, and on ten faces of other crystals ionisation energies were on average 0.8 eV too low in r²SCAN and 0.4 eV off in HSE06, and up to 1.7 and 1.1 too low."}, "notes": ["The slab was started in the crystal's magnetic order, and no other was tried at the face.", "Layers, chains or molecules can stay where the learned potential left them, with forces under the limit, so the outer atoms' moves are unsure.", "The moments are sizes, for each element's outermost atoms, however deep those lie. Each is within a sphere whose radius is about 0.4 of its atom's shortest bond, so a change in that bond at the face changes the value by that alone.", "The cut isn't flat, but goes round some atoms.", "The cut breaks 2.5 Cu–O (2.41 Å) bonds per nm², besides 10.2 H···O (1.74 to 1.93 Å) hydrogen bonds, for the two new faces together.", "The slab's atoms weren't shaken in DFT, so any distortion that orders the orbitals at the face may have been missed. In our tests with a U on six faces whose ions have a choice of orbitals, shaking lowered two surface energies, by 12 and 23%.", "The slab is bare and stoichiometric. A learned potential (PET-OMat) chose its cut and starting positions, from which r²SCAN+rVV10 relaxed it, with its middle held. A reconstruction may have been missed.", "The remaining notes are on the crystal's structure and ground state.", "Without a U, the gap in r²SCAN+rVV10 of a compound with moments on an open d shell can be several times too narrow.", "r²SCAN+rVV10 can choose the wrong magnetic order, or give one to a crystal that really has none."], "caution": "Some of these results are doubtful; see the notes after them.", "values": {"surface_energy_J_per_m2": 0.31, "ionisation_energy_eV": 6.6, "electron_affinity_eV": 4.98, "ionisation_energy_hse06_eV": 8.3, "electron_affinity_hse06_eV": 3.67, "gap_at_face_eV": 1.62, "tensile_surface_stress_averaged_over_directions_N_per_m": 0.3, "outer_atoms_move_out_from_slab_middle_A": {"O": -0.13}, "moment_within_spheres_of_topmost_atoms_μB": {"Cu": 0.74}, "their_moment_within_spheres_in_the_crystal_μB": {"Cu": 0.76}}, "structure": {"cell": {"a": 6.063, "b": 6.101, "c": 10.633, "alpha": 77.19, "beta": 82, "gamma": 72.91}, "sites": [["Cu", "1a", 0, 0, 0], ["Cu", "1g", 0, 0.5, 0.5], ["H", "2i", 0.0762, 0.1883, 0.7041], ["H", "2i", 0.1281, 0.3024, 0.0851], ["H", "2i", 0.1475, 0.6377, 0.8886], ["H", "2i", 0.2279, 0.6067, 0.6477], ["H", "2i", 0.2273, 0.7802, 0.5116], ["H", "2i", 0.32, 0.1863, 0.8689], ["H", "2i", 0.3044, 0.9073, 0.3071], ["H", "2i", 0.3209, 0.177, 0.6245], ["H", "2i", 0.3412, 0.0871, 0.3805], ["H", "2i", 0.4182, 0.9032, 0.8891], ["Se", "2i", 0.3879, 0.5072, 0.2147], ["O", "2i", 0.0125, 0.727, 0.9366], ["O", "2i", 0.153, 0.2101, 0.6172], ["O", "2i", 0.1336, 0.6925, 0.5753], ["O", "2i", 0.2097, 0.7713, 0.1838], ["O", "2i", 0.2786, 0.0372, 0.889], ["O", "2i", 0.3346, 0.3821, 0.3648], ["O", "2i", 0.3439, 0.4657, 0.8004], ["O", "2i", 0.3729, 0.3437, 0.1134], ["O", "2i", 0.3762, 0.9187, 0.3813]], "relaxed_in": "r²SCAN+rVV10", "starting_structure": "a measured one from the Crystallography Open Database", "slab": {"atoms": 210, "thickness_A": 23.2, "surface_cell": {"a": 6.06, "b": 13.27, "gamma": 77.9}}}, "ground_state": {"method": "r²SCAN+rVV10", "program": "dft", "energy_above_hull_meV_per_atom": 0, "magnetic_order": "ferromagnetic", "kind_of_order_is_decided_in_this_method": false}, "notes_on_the_results": {"notes": ["Relaxing moves H atoms by up to 1.7 Å, so the values are of a face that has rearranged, and may no longer end as it was cut.", "Another cut of this face gives 0.28 J/m².", "The remaining notes are on the crystal's structure and ground state.", "The magnetic order is undecided, since the lowest states are too close to rank with confidence."]}, "run_times": {"this_property": ["The learned potential PET-OMat, first guess at the structure, which DFT may not use (42 atoms): 23 s on 4 vCPUs (AMD EPYC).", "The learned potential PET-OMat, screening and relaxations of candidate slabs, 4 runs: from 4.2 min (at most 96 atoms, 1 face) to 14 min (at most 200 atoms, 8 faces) on 16 vCPUs, summing to 41 min.", "r²SCAN+rVV10 relaxation in a fixed cell, 9 runs (spin-polarised, cell with vacuum): from 59 s (84 atoms, 6 k-points, 10 steps) to 3.8 min (168 atoms, 8 k-points, 9 steps) on 16 vCPUs, summing to 20 min.", "r²SCAN+rVV10 single point, 16 runs (spin-polarised): from 16 s (42 atoms, 48 k-points) to 2.8 min (210 atoms, 8 k-points, cell with vacuum) on 16 vCPUs, summing to 18 min.", "r²SCAN+rVV10 single point with band energies, 5 runs (spin-polarised): from 13 s (42 atoms, 24 k-points, bands at 1 k-point) to 4.2 min (210 atoms, 8 k-points, bands at 17 k-points, cell with vacuum) on 16 vCPUs, summing to 13 min.", "HSE06 single point with band energies (42 atoms, 24 k-points, bands at 6 k-points, spin-polarised): 61 s on 16 vCPUs (AMD EPYC).", "HSE06 single point, 4 runs (spin-polarised, cell with vacuum): from 1.9 min (126 atoms, 2 k-points) to 5.4 min (84 atoms, 6 k-points) on 16 vCPUs, summing to 12 min.", "Together these used 28 vCPU-hours.", "These runs were for 5 cuts of its faces together."]}}